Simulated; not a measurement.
{"formula": "MnPd3O6", "space_group": "Cmmm", "property": "band gap and magnetic moments under pressure", "method": {"name": "r²SCAN+U (U = 1.7 eV on Mn), from cells of slightly less and more volume with the shape and atoms relaxed, at 0 K", "program": "dft", "known_error": "In our tests of r²SCAN on nine mostly stiff crystals without moments, the gap's dE/d ln V was on average 1.0 eV from the measured one and its dE/dP 7 meV per GPa, though a soft crystal's error per GPa can be many times that, and those tests say nothing of a magnet's slopes."}, "notes": ["The remaining notes are on the crystal's structure and ground state.", "In our tests on oxides, the gap in r²SCAN with a U missed measured ones by 0.5 eV on average, and was about as often too wide as too narrow.", "r²SCAN+U can choose the wrong magnetic order, or give one to a crystal that really has none."], "caution": "Some of these results are doubtful; see the notes after them.", "values": {"gap_slope_with_pressure_meV_per_GPa": -4.4, "gap_slope_with_log_volume_eV": 0.86, "least_direct_gap_slope_with_log_volume_eV": 0.75, "log_moment_slope_with_log_volume": 0.14, "hydrostatic_bulk_modulus_GPa": 197}, "structure": {"cell": {"a": 7.15, "b": 9.997, "c": 3.125}, "sites": [["Mn", "2a", 0, 0, 0], ["Pd", "2b", 0.5, 0, 0], ["Pd", "4f", 0.25, 0.25, 0.5], ["O", "4j", 0, 0.1528, 0.5], ["O", "8p", 0.2088, 0.3732, 0]], "relaxed_in": "r²SCAN+U (U = 1.7 eV on Mn)", "starting_structure": "a calculated one, made by putting other elements into a structure from the Materials Project or the Crystallography Open Database and relaxing it with the learned potential PET-OMat"}, "ground_state": {"method": "r²SCAN+U", "program": "dft", "energy_above_hull_meV_per_atom": 13, "band_gap_eV": 0.26, "magnetic_order": "antiferromagnetic"}, "notes_on_the_results": {"notes": ["With 1% less and more volume (steps of 0.01 in ln V), and the shape and atoms relaxed, in the same magnetic order, the pressure changes by +2.02 and −1.92 GPa, which is a bulk modulus of 197 GPa. Each 1% of volume changes a by 0.32%, b by 0.26% and c by 0.42%.", "The r²SCAN+U gap changes by −10 meV when squeezed and by +7 meV when stretched, so dE/d ln V is 0.86 eV and dE/dP is −4.4 meV per GPa.", "The least direct gap changes by −9 meV when squeezed and by +6 meV when stretched, so its dE/d ln V is 0.75 eV and its dE/dP is −3.8 meV per GPa.", "The integral of the spin density's size, which is 0.50 μB per atom, changes by −0.14% when squeezed and by +0.14% when stretched, so d ln m/d ln V is 0.14.", "A slope of under 1 eV in the volume is within the method's error, so even its sign is unsure."]}, "run_times": {"this_property": ["r²SCAN+U relaxation in a fixed cell, 6 runs (20 atoms, 192 k-points, spin-polarised): from 21 s (2 steps) to 72 s (3 steps) on 16 vCPUs, summing to 3.6 min.", "r²SCAN+U single point with band energies, 3 runs (20 atoms, 192 k-points, bands at 103 k-points, spin-polarised): 26 to 37 s each on 16 vCPUs (AMD EPYC), summing to 91 s.", "Together these used 82 vCPU-minutes."]}}